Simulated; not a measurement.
{"formula": "SrCaCu", "space_group": "Cmcm", "property": "electric field gradients and quadrupole couplings", "method": {"name": "r²SCAN", "program": "dft", "known_error": "In our tests on 74 crystals, 83 quadrupole couplings of various elements lay typically 10% from the measured ones, and within 25% four times in five, though small ones can be far off."}, "notes": ["The gradients are for atoms at rest. Vzz is the tensor's principal value of largest size. A coupling is the size of eQVzz/h, for the isotope's tabulated quadrupole moment Q (Stone, IAEA, INDC(NDS)-0833, 2021)."], "caution": "Some of these results are doubtful; see the notes after them.", "structure": {"cell": {"a": 4.222, "b": 22.546, "c": 4.273}, "sites": [["Sr", "4c", 0, 0.182, 0.25], ["Ca", "4c", 0, 0.435, 0.25], ["Cu", "4c", 0, 0.0281, 0.25]], "relaxed_in": "r²SCAN", "starting_structure": "a calculated one from the Alexandria database"}, "values": {"sites": {"Sr": {"Vzz_1e21_V_per_m2": -1.34, "asymmetry": 0.6, "isotope": "87Sr", "quadrupole_coupling_size_MHz": 9.89, "highest_NQR_line_MHz": 1.6}, "Ca": {"Vzz_1e21_V_per_m2": 1.6, "asymmetry": 0.84, "isotope": "43Ca", "quadrupole_coupling_size_MHz": 1.58, "highest_NQR_line_MHz": 0.313}, "Cu": {"Vzz_1e21_V_per_m2": 3.02, "asymmetry": 0.99, "isotope": "63Cu", "quadrupole_coupling_size_MHz": 16.1, "highest_NQR_line_MHz": 9.25}}}, "ground_state": {"method": "r²SCAN", "program": "dft", "energy_above_hull_meV_per_atom": 16, "magnetic_order": "none"}, "notes_on_the_results": {"notes": ["By Löwdin's projections, Cu's d orbitals hold 9.79 electrons, and dxy + dx²−y² − (dxz + dyz)/2 − dz² is 0.00, with z along the axis of Vzz. These counts move charge from anions to cations, so they compare only between sites with like neighbours, and to about 0.03 electron. A positive imbalance makes Vzz more positive, but uneven p orbitals, which aren't counted, often outweigh it.", "At Sr and Ca, a coarser mesh of k-points may change the gradient by up to a quarter, or by 0.04 × 10²¹ V/m² where it is small.", "Where the asymmetry is near 1, Vzz's sign and axis say little."]}, "run_times": {"this_property": ["r²SCAN single point with electric field gradients (6 atoms, 1,920 k-points): 15 s on 16 vCPUs (AMD EPYC).", "r²SCAN single point with electric field gradients (6 atoms, 900 k-points): 24 s on 4 vCPUs (AMD EPYC).", "r²SCAN single point (6 atoms, 480 k-points): 20 s on 4 vCPUs (AMD EPYC).", "Together these used 6.9 vCPU-minutes."]}}